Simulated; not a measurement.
{"title": "Ge₂H₆(g) → GeH₃* + GeH₃*, at whichever two nearby dimer atoms give the lowest path (bare Ge and bare Ge) on Ge(001)-2×1, strained by −1.5% in its plane", "sort": "dissociative adsorption", "process": "epitaxy on Ge from the vapour, or its doping, pretreatment or contamination", "equation": "Ge₂H₆(g) → GeH₃* + GeH₃*", "surface": "Ge(001)-2×1, strained by −1.5% in its plane: rows of dimers, eight to a cell. It is clean. The site is whichever two nearby dimer atoms give the lowest path (Ge and Ge), which are bare. In the equation, * marks a group on the surface.", "molecules": ["digermane"], "series": [{"series": "dissociative adsorption, as the strain changes (reaction: Ge₂H₆(g) → GeH₃* + GeH₃*; crystal: Ge; face: (001)-2×1; cover of the other sites: none; at whichever two nearby dimer atoms give the lowest path (bare Ge and bare Ge))", "what_changes": "the strain", "here": "strained by −1.5% in its plane"}, {"series": "dissociative adsorption, as the crystal changes (reaction: Ge₂H₆(g) → GeH₃* + GeH₃*; face: (001)-2×1; cover of the other sites: none; site: whichever two nearby dimer atoms give the lowest path; strain: strained by −1.5% in its plane)", "what_changes": "the crystal", "here": "Ge, at whichever two nearby dimer atoms give the lowest path (bare Ge and bare Ge)"}, {"series": "dissociative adsorption, as the reaction changes (crystal: Ge; face: (001)-2×1; cover of the other sites: none; strain: strained by −1.5% in its plane; at whichever two nearby dimer atoms give the lowest path (bare Ge and bare Ge))", "what_changes": "the reaction", "here": "Ge₂H₆(g) → GeH₃* + GeH₃*"}], "method": {"slab": "The slab has 7 atomic layers, and was built, before its strain, at the bulk's r²SCAN+rVV10 lattice constants. Its lowest two layers are held, as is the underside's ending of H. The top's reconstruction and cover were chosen, and weren't tested against others. For this record DFT relaxed all but the 64 held atoms of the slab's 144 (Ge₁₁₂H₃₂), in a periodic cell of 15.76 by 15.76 Å at 90° (2.48 nm²) that is 27.5 Å high.", "dft": "Plane-wave PAW DFT in our DFT code, with a cutoff of 510 eV (around which the plane waves fade out), the single k-point (0.25, 0.25), Gaussian smearing of 0.02 eV and a dipole correction. Each gas is one molecule in a box, at the same cutoff. Structures were converged on r²SCAN+rVV10's own forces, to 0.03 eV/Å unless a doubt says otherwise, by our optimiser, in which a learned potential only chooses the next point. Each energy is then a single point with a search for lower electronic states, magnetic ones included. The values in HSE06-D3(BJ), rev-vdW-DF2 and RPBE are such single points on r²SCAN+rVV10's structures, and not those methods' own minima or saddles. RPBE has no dispersion term, so can put a state that dispersion binds, as it does a large adsorbed molecule, far too high.", "search": "Paths were searched with the potential PET-MAD (PET-MAD-S 1.6, learned from r²SCAN without spin), with D3(BJ) added. From 10 choices of reacting atoms it relaxed 112 poses with the bonds half made, tried to climb from 20 of them to saddles, and drove the bonds from 10 other starts, and found 5 paths, repeats included. The choices were of these sorts: the two halves go to the two atoms of one dimer; the two halves go to neighbouring atoms of two dimers in one row; the two halves go to facing atoms of two dimer rows; the two halves go to opposite ends of two neighbouring dimers. 2 of the lowest paths were then tried in DFT. The record gives one that runs downhill from the gas if there is one, and otherwise the lowest, preferring those without side reactions. Each saddle has a negative curvature in DFT, and was followed down on both sides. A lower path, or another reaction altogether, may exist. Any barrier between the gas and the path's start wasn't searched for in DFT.", "zero_point_terms": "They are harmonic, from the vibrations of 16 atoms at and around the reacting bonds, with all the others held. Each is for r²SCAN+rVV10's own states, and needn't suit a method whose value is between others.", "warnings": "The optimiser's points go through the program's interface for dynamics, which can warn of a trajectory's energy whenever the search jumps to an unrelated structure. A real change of electronic state at a given structure shows against its single point, and is then listed as a doubt."}, "known_errors": ["This sort of step missed our check against measurements. Against 3 measured activation energies of hydrides' and HCl's sticking on Si(001) and Ge(001), with zero-point terms added and the lowest of our mechanisms for each, r²SCAN+rVV10 was off by 0.33 eV on average (98% of their mean size), and too low in each. On the same structures the error was 0.26 eV (77%) in HSE06-D3(BJ), 0.21 eV (62%) in rev-vdW-DF2, 0.19 eV (57%) in RPBE. An apparent activation energy of sticking is only a rough measure of the saddle's energy from the gas.", "In 94 random steps of this kind, a second search with two to four times the tries found a path more than 0.1 eV lower, or one with no barrier, in 6, where barriers averaged 1.0 eV. Six slower ones hadn't ended, and neither search can find a mechanism that wasn't among its routes.", "On our structures, mostly of non-metals, VASP's single points repeated 133 of r²SCAN+rVV10's barriers to 0.008 eV on average (1% of their mean size), and 159 reaction energies to 0.012 eV (1%). A finer k-mesh moved such values by under 0.01 eV on average (under 1%), and by 0.17 eV at most.", "Energies are electronic ones, extrapolated to no smearing, with no zero-point, thermal or entropy terms and no spin–orbit coupling. They hold for this slab and coverage, and the slab's size wasn't varied for this case."], "doubts": ["Some of these results are doubtful; see the notes after them."], "reacting_bonds": {"site_and_mechanism": "the two halves go to facing atoms of two dimer rows", "bonds_to_form": ["Ge145–Ge10", "Ge146–Ge11"], "bonds_to_break": ["Ge145–Ge146"]}, "outcome": "One saddle was found on the path.", "values": [{"quantity": "barrier", "definition": "The energy of the saddle less that of the adsorbed complex. The path itself starts 0.05 eV above the latter, and no barrier between those two was calculated.", "eV": {"r²SCAN+rVV10": 0.55, "HSE06-D3(BJ)": 0.53, "rev-vdW-DF2": 0.61, "RPBE": 0.86}, "agreement": "The slab's 3 methods with dispersion span 0.08 eV, or 15% of r²SCAN+rVV10's value.", "zero_point_term_to_add_eV": {"r²SCAN+rVV10": 0.01}}, {"quantity": "saddle's energy from the gas", "definition": "The energy of the saddle less that of the reactants apart. It's negative where the saddle lies below the gas's level.", "eV": {"r²SCAN+rVV10": -0.02, "HSE06-D3(BJ)": -0.21, "rev-vdW-DF2": 0.13, "RPBE": 1.0}, "agreement": "The slab's 3 methods with dispersion disagree on the sign, and span 0.34 eV.", "zero_point_term_to_add_eV": {"r²SCAN+rVV10": 0.01}}, {"quantity": "reverse barrier", "definition": "The energy of the saddle less that of the path's end.", "eV": {"r²SCAN+rVV10": 1.5, "HSE06-D3(BJ)": 1.45, "rev-vdW-DF2": 1.33, "RPBE": 1.56}, "agreement": "The slab's 3 methods with dispersion span 0.17 eV, or 11% of r²SCAN+rVV10's value.", "zero_point_term_to_add_eV": {"r²SCAN+rVV10": -0.02}}, {"quantity": "largest rise", "definition": "Each method's own largest rise from one state to a later one, between the reactants and the products, among the states that it calculated. In r²SCAN+rVV10 it's from the adsorbed complex to the saddle.", "eV": {"r²SCAN+rVV10": 0.55, "HSE06-D3(BJ)": 0.53, "rev-vdW-DF2": 0.61, "RPBE": 1.0}, "agreement": "The slab's 3 methods with dispersion span 0.08 eV, or 15% of r²SCAN+rVV10's value.", "zero_point_term_to_add_eV": {"r²SCAN+rVV10": 0.01}}, {"quantity": "adsorption energy", "definition": "The energy of the adsorbed complex less that of the reactants apart. It's negative where the gas binds, before it reacts. Only places near the reacting sites were searched.", "eV": {"r²SCAN+rVV10": -0.57, "HSE06-D3(BJ)": -0.74, "rev-vdW-DF2": -0.49, "RPBE": 0.14}, "agreement": "The slab's 3 methods with dispersion agree on the sign, and span 0.25 eV, or 44% of r²SCAN+rVV10's value. RPBE, without dispersion, has the opposite sign to r²SCAN+rVV10.", "zero_point_term_to_add_eV": {"r²SCAN+rVV10": 0.0}}, {"quantity": "reaction energy", "definition": "The energy of the path's end less that of the reactants apart. It's negative where the step releases energy. The product is the minimum in which this path ends, and may not be the lowest.", "eV": {"r²SCAN+rVV10": -1.52, "HSE06-D3(BJ)": -1.66, "rev-vdW-DF2": -1.2, "RPBE": -0.55}, "agreement": "The slab's 3 methods with dispersion agree on the sign, and span 0.46 eV, or 30% of r²SCAN+rVV10's value. RPBE, without dispersion, has the same sign as r²SCAN+rVV10.", "zero_point_term_to_add_eV": {"r²SCAN+rVV10": 0.03}}, {"quantity": "reaction energy to the lowest product found", "definition": "The same equation's energy, to the lowest product of a separate search over sites and conformers, which a learned potential proposed and DFT relaxed. No path to that product was calculated. This case's series take this value. Its route or site, before it relaxed: the two halves go to the two atoms of one dimer. In it Ge11 is bonded to Ge146, Ge27, Ge23 and Ge12; Ge12 is bonded to Ge145, Ge28, Ge24 and Ge11; Ge145 is bonded to H152, H151, H150 and Ge12; Ge146 is bonded to H147, H148, H149 and Ge11.", "eV": {"r²SCAN+rVV10": -1.96, "HSE06-D3(BJ)": -2.15, "rev-vdW-DF2": -1.6, "RPBE": -1.01}, "agreement": "The slab's 3 methods with dispersion agree on the sign, and span 0.55 eV, or 28% of r²SCAN+rVV10's value. RPBE, without dispersion, has the same sign as r²SCAN+rVV10."}], "rate_constants": {"about": "log₁₀ of rates in s⁻¹ over one saddle at one site, by harmonic transition-state theory. Each takes its method's energies, and r²SCAN+rVV10's quantum vibrations of the atoms that the zero-point terms cover, with those under 50 cm⁻¹ raised to that. The spread is that of the methods with dispersion. It isn't the whole error, since tunnelling, other paths, anharmonic motion and the other atoms' entropy are left out. None is given where a barrier is too low for the theory, or from a molecule that the method binds by under 3kT. They haven't been checked against measurements, and aren't rates of growth or etching.", "tables": [{"of": "From the gas over the saddle. It's for a free site and an ideal gas at 1 Torr, and holds while adsorbed molecules mostly desorb again. None is given where they would mostly fill the site.", "rates": [{"celsius": 300, "log10_per_second": {"r²SCAN+rVV10": 0.9, "HSE06-D3(BJ)": 2.6, "rev-vdW-DF2": -0.3, "RPBE": -8.0}, "spread_in_decades": 2.9}, {"celsius": 400, "log10_per_second": {"r²SCAN+rVV10": 1.0, "HSE06-D3(BJ)": 2.4, "rev-vdW-DF2": 0.0, "RPBE": -6.6}, "spread_in_decades": 2.4}, {"celsius": 500, "log10_per_second": {"r²SCAN+rVV10": 1.1, "HSE06-D3(BJ)": 2.3, "rev-vdW-DF2": 0.2, "RPBE": -5.5}, "spread_in_decades": 2.1}]}, {"of": "From the adsorbed complex over the saddle. The molecule can desorb instead, so this doesn't rank gases by how readily they react.", "rates": [{"celsius": 300, "log10_per_second": {"r²SCAN+rVV10": 7.1, "HSE06-D3(BJ)": 7.3, "rev-vdW-DF2": 6.6, "RPBE": null}, "spread_in_decades": 0.7}, {"celsius": 400, "log10_per_second": {"r²SCAN+rVV10": 7.9, "HSE06-D3(BJ)": 8.0, "rev-vdW-DF2": 7.4, "RPBE": null}, "spread_in_decades": 0.6}, {"celsius": 500, "log10_per_second": {"r²SCAN+rVV10": 8.4, "HSE06-D3(BJ)": 8.6, "rev-vdW-DF2": 8.0, "RPBE": null}, "spread_in_decades": 0.6}]}, {"of": "Backwards from the path's end over the saddle.", "rates": [{"celsius": 300, "log10_per_second": {"r²SCAN+rVV10": -0.6, "HSE06-D3(BJ)": -0.2, "rev-vdW-DF2": 0.9, "RPBE": -1.1}, "spread_in_decades": 1.5}, {"celsius": 400, "log10_per_second": {"r²SCAN+rVV10": 1.4, "HSE06-D3(BJ)": 1.7, "rev-vdW-DF2": 2.7, "RPBE": 0.9}, "spread_in_decades": 1.3}, {"celsius": 500, "log10_per_second": {"r²SCAN+rVV10": 2.8, "HSE06-D3(BJ)": 3.1, "rev-vdW-DF2": 3.9, "RPBE": 2.4}, "spread_in_decades": 1.1}]}]}, "states": {"about": "All of these are r²SCAN+rVV10's, unless a key names another method. An atom's number is its place in the cell, and a bonded neighbour is any atom within about 1.3 times the sum of the covalent radii, which at a saddle can be a mere contact. Energies count from the surface before the step, with any arriving gas far away. An imaginary wavenumber is from DFT's curvature along a direction that the optimiser's model gave, so its size is a lower limit. Stiff vibrations are the harmonic ones above 1300 cm⁻¹, of the atoms around the reacting bonds alone. Bader's charges are left out where their basins were doubtful, and on a slab with covalent bonds between like atoms, where their signs can mislead. Löwdin's are on another scale, and are too positive by the electrons that their orbitals miss, as their mean shows. A slab's gap and edges are those of the whole thin slab at its k-points, surface states and underside included, so they aren't the material's own. Those points omit Γ, so they can overstate even the slab's gap, and serve only to compare states. Where a molecule has no bound empty level, its LUMO is a state of its box. The dipole is the whole cell's, and is positive where its positive end is on top.", "in_order": [{"state": "the surface before the step", "is": "a minimum", "bonded_neighbours_Å": {"Ge10": "Ge22 2.51, Ge26 2.51, Ge9 2.52", "Ge11": "Ge27 2.43, Ge23 2.43, Ge12 2.52"}, "loewdin_charges_e": {"Ge10": -0.09, "Ge11": 0.21, "mean of all atoms": 0.03}, "gap_eV": {"r²SCAN+rVV10": 0.79, "HSE06-D3(BJ)": 1.15}, "band_edges_from_the_vacuum_eV": {"r²SCAN+rVV10": {"highest_filled": -5.12, "lowest_empty": -4.32}, "HSE06-D3(BJ)": {"highest_filled": -5.21, "lowest_empty": -4.06}}, "dipole_e_Å": -0.1}, {"state": "the arriving gas", "is": "a molecule of Ge₂H₆", "lengths_Å": {"Ge145–Ge146": 2.4}, "stiff_vibrations_per_cm": [2136, 2141, 2145, 2146, 2155, 2156], "bonded_neighbours_Å": {"Ge145": "H152 1.52, H151 1.52, H150 1.52, Ge146 2.40", "Ge146": "H148 1.52, H149 1.52, H147 1.52, Ge145 2.40"}, "loewdin_charges_e": {"Ge145": 0.28, "Ge146": 0.28, "mean of all atoms": 0.04}, "homo_lumo_gap_eV": {"r²SCAN+rVV10": 6.99, "HSE06-D3(BJ)": 7.16}}, {"state": "the adsorbed complex", "is": "a minimum off the path, the lowest that was found with the gas whole, which may lie at another site", "energy_eV": -0.57, "lengths_Å": {"Ge145–Ge146": 2.41, "H148–Ge11": 1.91, "Ge146–Ge11": 3.44}, "stiff_vibrations_per_cm": [1809, 2125, 2138, 2144, 2154, 2162], "bonded_neighbours_Å": {"Ge11": "H148 1.91, Ge27 2.44, Ge23 2.44, Ge12 2.56", "Ge145": "H151 1.52, H152 1.52, H150 1.52, Ge146 2.41", "Ge146": "H149 1.52, H147 1.52, H148 1.59, Ge145 2.41", "H148": "Ge146 1.59, Ge11 1.91"}, "loewdin_charges_e": {"Ge11": 0.18, "Ge145": 0.28, "Ge146": 0.35, "H148": -0.07, "mean of all atoms": 0.03}, "gap_eV": {"r²SCAN+rVV10": 0.81, "HSE06-D3(BJ)": 1.17}, "dipole_e_Å": 0.23, "other_bonds_since_the_reactants": "Ge11–H148 formed"}, {"state": "the path's start", "is": "a minimum", "energy_eV": -0.52, "lengths_Å": {"Ge145–Ge10": 4.56, "Ge146–Ge11": 4.35, "Ge145–Ge146": 2.4}, "other_bonds_since_the_reactants": "Ge11–H152 formed"}, {"state": "the saddle", "is": "a saddle", "energy_eV": -0.02, "lengths_Å": {"Ge145–Ge10": 2.95, "Ge146–Ge11": 2.7, "Ge145–Ge146": 2.7}, "angles_deg": {"Ge146–Ge145–Ge10": 178, "Ge145–Ge146–Ge11": 72}, "imaginary_wavenumber_per_cm": 115, "stiff_vibrations_per_cm": [2036, 2111, 2139, 2140, 2195, 2202], "bonded_neighbours_Å": {"Ge10": "Ge22 2.49, Ge26 2.50, Ge9 2.51, Ge145 2.95", "Ge11": "Ge23 2.46, Ge27 2.47, Ge12 2.60, Ge146 2.70", "Ge145": "H152 1.51, H150 1.51, H151 1.51, Ge146 2.70, Ge10 2.95", "Ge146": "H147 1.53, H149 1.53, H148 1.54, Ge145 2.70, Ge11 2.70"}, "loewdin_charges_e": {"Ge10": -0.11, "Ge11": 0.1, "Ge145": 0.35, "Ge146": 0.21, "mean of all atoms": 0.03}, "gap_eV": {"r²SCAN+rVV10": 0.75, "HSE06-D3(BJ)": 1.1}, "dipole_e_Å": 0.11}, {"state": "the path's end", "is": "a minimum", "energy_eV": -1.52, "lengths_Å": {"Ge145–Ge10": 2.43, "Ge146–Ge11": 2.42, "Ge145–Ge146": 4.16}, "stiff_vibrations_per_cm": [2079, 2111, 2113, 2124, 2142, 2159], "bonded_neighbours_Å": {"Ge10": "Ge145 2.43, Ge26 2.45, Ge22 2.45, Ge9 2.49", "Ge11": "Ge146 2.42, Ge23 2.45, Ge27 2.45, Ge12 2.58", "Ge145": "H152 1.52, H150 1.52, H151 1.53, Ge10 2.43", "Ge146": "H149 1.53, H147 1.53, H148 1.54, Ge11 2.42"}, "loewdin_charges_e": {"Ge10": 0.01, "Ge11": -0.01, "Ge145": 0.29, "Ge146": 0.25, "mean of all atoms": 0.03}, "gap_eV": {"r²SCAN+rVV10": 0.58, "HSE06-D3(BJ)": 0.93}, "dipole_e_Å": -0.07}]}, "structures": {"about": "Positions in Å of the reacting groups and the atoms that hold them, with the vacuum along +z. The slab is periodic in its plane, so two bonded atoms may be printed a cell apart. The minima and saddles are r²SCAN+rVV10's.", "the path's start": "Ge9 0.97 7.88 15.02; Ge10 3.35 7.88 15.85; Ge11 8.80 7.89 15.11; Ge12 11.24 7.90 15.88; Ge22 3.86 6.05 14.22; Ge23 7.97 5.78 14.19; Ge26 3.86 9.72 14.21; Ge27 7.97 9.99 14.18; Ge145 7.33 7.21 17.98; Ge146 9.17 6.08 19.04; H147 9.80 7.03 20.05; H148 8.63 4.84 19.75; H149 10.20 5.68 18.00; H150 6.28 6.32 17.33; H151 6.67 8.27 18.85; H152 7.93 8.08 16.79", "the saddle": "Ge9 0.89 7.88 15.01; Ge10 3.29 7.88 15.73; Ge11 8.77 7.87 15.30; Ge12 11.31 7.89 15.88; Ge22 3.85 6.02 14.17; Ge23 8.00 5.80 14.22; Ge26 3.85 9.75 14.17; Ge27 8.00 9.95 14.22; Ge145 6.01 7.83 16.87; Ge146 8.46 7.81 17.99; H147 9.23 9.11 18.20; H148 7.50 7.68 19.19; H149 9.38 6.59 18.09; H150 5.71 6.44 17.39; H151 5.64 9.03 17.71; H152 6.01 8.02 15.37", "the path's end": "Ge9 0.74 7.87 14.94; Ge10 3.17 7.89 15.43; Ge11 8.67 7.87 15.46; Ge12 11.22 7.88 15.92; Ge22 3.91 5.92 14.17; Ge23 8.03 5.85 14.23; Ge26 3.90 9.84 14.14; Ge27 8.01 9.90 14.26; Ge145 3.33 8.05 17.84; Ge146 7.47 7.71 17.56; H147 7.17 9.07 18.17; H148 6.12 7.01 17.30; H149 8.22 6.87 18.59; H150 3.62 6.69 18.45; H151 1.97 8.54 18.32; H152 4.40 9.06 18.25"}, "notes_on_the_results": {"doubts": ["Another proposed path, which might be lower, came to nothing in DFT. A fragment took another site first."]}, "run_times": ["relaxations with the learned potential PET-MAD and D3(BJ) (144 atoms): 49 s on 8 vCPUs (AMD EPYC).", "r²SCAN+rVV10 relaxation in our DFT code, with the learned potential PET-MAD choosing the steps, 10 runs (144 to 154 atoms): 142 to 2,500 s each on 16 vCPUs (AMD EPYC, Intel Xeon).", "r²SCAN+rVV10 single point in our DFT code, with a search for lower electronic states, 12 runs (144 to 152 atoms): 212 to 719 s each on 16 vCPUs (AMD EPYC, Intel Xeon).", "search for the step's paths with the learned potential PET-MAD and D3(BJ) (152 atoms): 5,926 s on 16 vCPUs (AMD EPYC).", "r²SCAN+rVV10 relaxation of a molecule in our DFT code, with the learned potential PET-MAD choosing the steps (8 atoms): 21 s on 8 vCPUs (AMD EPYC).", "r²SCAN+rVV10 single point of a molecule in our DFT code, with a search for lower electronic states (8 atoms): 20 s on 8 vCPUs (AMD EPYC).", "r²SCAN+rVV10 search for saddles and their ends in our DFT code, with the learned potential PET-MAD choosing the steps (152 atoms): 5,076 s on 16 vCPUs (AMD EPYC).", "rev-vdW-DF2 single point of a molecule in our DFT code, with a search for lower electronic states (8 atoms): 14 s on 8 vCPUs (AMD EPYC).", "RPBE single point of a molecule in our DFT code, with a search for lower electronic states (8 atoms): 6 s on 8 vCPUs (AMD EPYC).", "HSE06-D3(BJ) single point of a molecule in our DFT code, with a search for lower electronic states (8 atoms): 18 s on 8 vCPUs (AMD EPYC).", "rev-vdW-DF2 single point in our DFT code, with a search for lower electronic states, 2 runs (144 to 152 atoms): 296 to 449 s each on 16 vCPUs (AMD EPYC, Intel Xeon).", "RPBE single point in our DFT code, with a search for lower electronic states, 2 runs (144 to 152 atoms): 194 to 439 s each on 16 vCPUs (AMD EPYC, AMD EPYC 9755).", "HSE06-D3(BJ) single point in our DFT code, with a search for lower electronic states (144 atoms): 33 s on one H200.", "rev-vdW-DF2 single points on 3 structures in our DFT code, with a search for lower electronic states (152 atoms): 596 s on 16 vCPUs (AMD EPYC).", "RPBE single points on 3 structures in our DFT code, with a search for lower electronic states (152 atoms): 536 s on 16 vCPUs (AMD EPYC).", "HSE06-D3(BJ) single points on 3 structures in our DFT code, with a search for lower electronic states (152 atoms): 103 s on one H200.", "r²SCAN+rVV10 force constants by finite differences in our DFT code, 4 runs (144 to 152 atoms): 1,249 to 10,344 s each on 16 vCPUs (AMD EPYC, Intel Xeon).", "r²SCAN+rVV10 force constants by finite differences in our DFT code (8 atoms): 106 s on 8 vCPUs (AMD EPYC).", "search for the lowest product with the learned potential PET-MAD and D3(BJ) (152 atoms): 596 s on 16 vCPUs (AMD EPYC).", "a run of our DFT code that needed more memory (152 atoms): 493 s on 16 vCPUs (AMD EPYC).", "HSE06-D3(BJ) single point in our DFT code, with a search for lower electronic states (152 atoms): 1,708 s on 32 vCPUs (AMD EPYC 9755)."]}